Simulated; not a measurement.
{"material": "amorphous SiO₂/largely crystalline HfO₂ with an oxide layer of 50% La and 50% Pm", "family": "dipole layers between amorphous silica and largely crystalline hafnia", "design": {"dopant": "La", "codopant": "Pm", "share": 50}, "added_cations_1e14_per_cm2": {"La": 3.63, "Pm": 3.63}, "method": "Learned potentials made this structure. NEP89 quenched the two films, and PET-MAD relaxed them, and then, with every mass set to 25 u, melted the middle of the stack at 5000 K, held it at 3200 K for 4.5 ps, cooled it to 1400 K in 9 ps and then to 100 K, and relaxed it. r²SCAN in our DFT code at 500 eV (PAW, Γ point, dipole correction) then relaxed it for up to 12 steps, towards 0.12 eV/Å. Atoms tagged 0 stayed where the potentials put them, and those tagged 2 moved as one body. The undoped stacks' and crystalline oxides' values were calculated beforehand in our DFT code, with the same PAW files. A threshold shift is the vacuum step of a blank, which is the same stack with a layer of HfO₂, less this stack's. The learned potential is poor for open 4f shells, so it melted La in place of Pm, and only the DFT relaxation tells the two apart. There Pm is trivalent, with its 4f electrons held in the core, so their levels are left out of the gap.", "check_against_measurements": "This method missed its check: for six elements, differences between mean shifts were 0.32 V off, where 0.25 was allowed and predicting no change gives 0.44. That supports a large change's direction, and not its size. The other quantities are unchecked. No measured shift was compared for Pm.", "limits": "There is no silicon channel, gate metal or fixed charge, and the layer was put at the interface by hand. The potentials have no explicit long-range electrostatics. PET-MAD's energies favour large dipoles more than r²SCAN's do, so it probably exaggerates differences between layers. The slab's free faces can set its gap. The melt's height is fixed by an assumed volume for each oxide, which the added thickness mostly repeats.", "note": "This is one small glass. Its step scatters from glass to glass by 0.6 to 1.2 V, depending on the layer, so only the mean of many is a prediction. A state's shares are as our DFT code divides it among the atoms, and another division would give other shares.", "caution": "Some of these results are doubtful; see the notes after them.", "zero_of_the_shifts": "The blank only adds HfO₂ to HfO₂, which should shift nothing, yet its vacuum step lies 0.26 ± 0.05 V from that of the stack with no layer, for an unknown cause. So the zero of these shifts is unsure by about that much, and those from the blank were mostly more negative than the measured ones.", "threshold_shift_of_all_cells_V": {"mean": -0.675, "standard_error": 0.064, "cells": 128, "mean_from_the_stack_with_no_layer": -0.411}, "r2SCAN": {"vacuum_step_hafnia_less_silica_eV": -0.056, "slab_gap_eV": 3.865, "highest_filled_state_shares": {"O": 0.95, "Si": 0.0, "Hf": 0.05, "Pm": 0.0, "La": 0.0}, "lowest_empty_state_shares": {"O": 0.44, "Si": 0.04, "Hf": 0.1, "Pm": 0.05, "La": 0.37}, "threshold_shift_V": -1.619, "largest_force_left_eV_per_angstrom": 0.145, "dopants": {"La": {"effective_coordination_number": 4.34, "oxygen_bond_angstrom": 2.357, "share_of_its_oxygens_on_Si": 0.76, "share_of_its_oxygens_on_Hf": 0.41}, "Pm": {"effective_coordination_number": 5.84, "oxygen_bond_angstrom": 2.366, "share_of_its_oxygens_on_Si": 0.32, "share_of_its_oxygens_on_Hf": 0.8}}, "Si_O_Si_bridges": 41, "oxygens_on_one_Si": 14, "O_O_bonds": 0}, "structure_from_the_learned_potentials": {"cell_angstrom": [10.5, 10.5, 30.0], "elements": "O O O Si O O O Si Si Si O O O O Si O O O O O O O O O O Si Si O O O Si Si O Si O O Si O O O Si Si Si O Si O O Si O O O O O O O O Si O Si O O Si Si O Si O Si Si O Si O O O Hf O O Hf O O Hf O O O Hf O O Hf Hf Hf O O Hf Hf O O O Hf Hf O O O O O O O Hf O Hf Hf Hf O O O O O O O Hf O O Hf O O Hf O Hf O O O Hf Hf O Hf O O O O O O O O Hf Hf O O Pm La O Pm La La O O La O O O O O Pm O O O Pm", "tags": "10011101101011011000001010011010111000100000101001110010001011000011011122122111111212222111221121222212211112121222111122112111111121211222212111111111111111111111", "positions_angstrom": [[7.652, 7.888, 14.352], [8.244, 7.063, 5.378], [1.873, 1.411, 7.197], [6.337, 10.461, 11.346], [6.423, 3.158, 17.453], [2.551, 6.281, 10.338], [1.326, 9.439, 7.466], [6.809, 5.704, 11.091], [10.128, 2.819, 9.8], [7.905, 9.722, 8.673], [6.931, 1.419, 11.684], [9.821, 8.393, 6.656], [5.195, 5.832, 11.096], [6.73, 9.394, 12.523], [4.308, 3.884, 6.586], [1.947, 2.188, 12.528], [5.324, 2.972, 13.02], [9.495, 9.501, 9.003], [7.973, 9.884, 5.463], [5.726, 4.216, 5.863], [7.394, 2.097, 5.73], [3.8, 10.243, 7.691], [1.086, 4.572, 12.26], [7.485, 3.846, 7.78], [7.361, 5.829, 9.585], [7.238, 3.66, 6.167], [0.405, 1.994, 6.946], [1.201, 3.033, 10.076], [5.754, 3.173, 10.233], [1.698, 5.361, 7.933], [3.758, 5.74, 14.43], [2.68, 9.256, 8.314], [3.398, 3.833, 10.837], [3.41, 9.543, 11.245], [2.332, 9.63, 12.419], [7.784, 0.582, 7.792], [1.443, 4.853, 6.402], [3.001, 4.612, 5.892], [7.246, 4.309, 11.899], [8.394, 4.509, 5.388], [8.338, 4.94, 8.637], [3.43, 1.327, 7.587], [1.965, 6.646, 8.872], [0.536, 7.417, 8.929], [7.929, 8.256, 12.807], [4.382, 4.26, 8.19], [9.344, 4.23, 9.67], [0.031, 8.687, 8.059], [7.431, 8.528, 7.635], [2.474, 9.723, 9.882], [3.188, 4.266, 14.666], [0.652, 4.216, 16.084], [0.649, 3.451, 6.31], [0.347, 5.81, 5.599], [7.006, 9.841, 9.996], [4.195, 2.248, 6.499], [9.213, 5.822, 5.914], [9.158, 5.789, 7.541], [6.277, 2.925, 11.762], [9.852, 1.128, 6.066], [4.917, 5.718, 17.557], [1.926, 3.455, 11.468], [8.248, 0.815, 6.239], [3.086, 7.684, 8.254], [8.273, 8.459, 6.219], [10.147, 2.132, 8.342], [3.77, 6.556, 11.393], [4.295, 3.35, 9.566], [3.798, 1.894, 9.059], [0.135, 0.561, 15.521], [3.272, 6.371, 12.933], [9.37, 8.718, 12.32], [9.232, 1.091, 22.346], [5.309, 9.927, 23.047], [8.558, 2.005, 19.479], [4.035, 2.785, 24.245], [5.508, 6.248, 22.734], [1.008, 9.65, 20.614], [9.563, 7.91, 21.9], [4.88, 2.031, 18.563], [1.359, 1.058, 18.027], [9.792, 7.388, 18.481], [10.09, 5.682, 20.734], [2.928, 7.81, 23.991], [7.926, 5.083, 19.555], [1.14, 4.461, 22.552], [5.402, 2.715, 22.704], [7.862, 1.048, 23.882], [0.471, 6.457, 22.534], [4.197, 7.614, 19.49], [4.061, 0.172, 18.833], [10.475, 5.875, 17.17], [2.688, 4.464, 23.854], [3.489, 9.765, 24.44], [8.932, 3.748, 22.068], [7.213, 6.959, 21.672], [0.07, 2.659, 22.811], [2.893, 10.338, 17.171], [6.107, 8.196, 23.536], [6.957, 6.035, 24.232], [3.894, 4.368, 22.209], [6.422, 4.433, 22.327], [5.665, 2.287, 20.348], [8.822, 9.569, 23.845], [1.234, 8.406, 23.082], [1.696, 2.877, 17.332], [9.303, 0.892, 16.416], [8.636, 7.03, 20.153], [7.524, 1.918, 16.197], [8.083, 7.67, 23.406], [9.558, 1.882, 10.961], [9.231, 2.718, 24.364], [3.598, 1.784, 16.712], [1.557, 2.794, 24.416], [1.658, 6.219, 24.295], [1.212, 0.802, 22.876], [5.814, 9.605, 20.881], [2.651, 8.47, 20.505], [7.49, 6.824, 12.054], [8.675, 9.691, 20.33], [10.319, 9.898, 22.283], [3.962, 7.838, 22.333], [6.962, 7.409, 18.753], [7.329, 0.748, 20.349], [6.246, 0.105, 24.622], [9.428, 3.674, 20.062], [0.268, 3.952, 18.512], [2.182, 8.723, 18.368], [4.671, 8.764, 17.119], [5.674, 8.995, 18.999], [3.458, 7.018, 17.585], [1.875, 5.936, 17.99], [7.994, 4.361, 23.73], [10.354, 0.26, 13.968], [6.525, 0.986, 22.318], [1.902, 6.791, 20.979], [1.222, 1.803, 15.478], [6.756, 2.8, 24.212], [9.387, 6.094, 23.742], [3.912, 0.988, 22.368], [4.113, 6.076, 24.253], [6.808, 5.352, 17.964], [2.787, 1.184, 24.015], [8.248, 5.528, 16.65], [6.618, 0.324, 18.466], [3.751, 1.943, 14.309], [0.167, 0.076, 11.7], [3.178, 6.938, 15.449], [5.519, 9.052, 15.009], [7.478, 5.406, 14.404], [0.247, 3.47, 14.037], [6.226, 0.765, 15.319], [0.149, 6.85, 15.488], [1.416, 8.299, 14.39], [8.216, 3.157, 14.852], [0.572, 2.765, 20.819], [3.235, 3.255, 18.705], [4.163, 8.119, 11.207], [3.375, 10.0, 15.144], [2.134, 4.528, 20.268], [0.861, 9.757, 16.202], [5.364, 5.987, 14.493], [4.696, 0.07, 11.337], [10.291, 9.808, 18.591]]}, "structure_after_r2SCAN": {"cell_angstrom": [10.5, 10.5, 30.0], "elements": "O O O Si O O O Si Si Si O O O O Si O O O O O O O O O O Si Si O O O Si Si O Si O O Si O O O Si Si Si O Si O O Si O O O O O O O O Si O Si O O Si Si O Si O Si Si O Si O O O Hf O O Hf O O Hf O O O Hf O O Hf Hf Hf O O Hf Hf O O O Hf Hf O O O O O O O Hf O Hf Hf Hf O O O O O O O Hf O O Hf O O Hf O Hf O O O Hf Hf O Hf O O O O O O O O Hf Hf O O Pm La O Pm La La O O La O O O O O Pm O O O Pm", "tags": "10011101101011011000001010011010111000100000101001110010001011000011011122122111111212222111221121222212211112121222111122112111111121211222212111111111111111111111", "positions_angstrom": [[7.709, 7.892, 14.317], [8.244, 7.063, 5.378], [1.873, 1.411, 7.197], [6.362, 10.441, 11.322], [6.434, 3.303, 17.32], [2.554, 6.281, 10.332], [1.326, 9.439, 7.466], [6.847, 5.693, 11.071], [10.205, 2.879, 9.776], [7.905, 9.722, 8.673], [7.02, 1.39, 11.562], [9.821, 8.393, 6.656], [5.245, 5.826, 11.012], [6.812, 9.396, 12.497], [4.308, 3.884, 6.586], [2.026, 2.126, 12.322], [5.339, 2.844, 12.886], [9.495, 9.501, 9.003], [7.973, 9.884, 5.463], [5.726, 4.216, 5.863], [7.394, 2.097, 5.73], [3.8, 10.243, 7.691], [1.081, 4.518, 12.188], [7.485, 3.846, 7.78], [7.377, 5.85, 9.557], [7.238, 3.66, 6.167], [0.405, 1.994, 6.946], [1.285, 3.156, 9.922], [5.813, 3.143, 10.142], [1.698, 5.361, 7.933], [3.892, 5.584, 14.386], [2.68, 9.256, 8.314], [3.464, 3.872, 10.814], [3.43, 9.514, 11.253], [2.31, 9.598, 12.388], [7.784, 0.582, 7.792], [1.443, 4.853, 6.402], [3.001, 4.612, 5.892], [7.278, 4.275, 11.838], [8.394, 4.509, 5.388], [8.338, 4.94, 8.637], [3.43, 1.327, 7.587], [1.965, 6.646, 8.872], [0.536, 7.417, 8.929], [7.997, 8.225, 12.775], [4.382, 4.26, 8.19], [9.362, 4.251, 9.654], [0.031, 8.687, 8.059], [7.431, 8.528, 7.635], [2.504, 9.714, 9.882], [3.254, 4.151, 14.676], [0.69, 4.15, 15.814], [0.649, 3.451, 6.31], [0.347, 5.81, 5.599], [6.978, 9.785, 9.966], [4.195, 2.248, 6.499], [9.213, 5.822, 5.914], [9.158, 5.789, 7.541], [6.327, 2.884, 11.672], [9.852, 1.128, 6.066], [4.893, 5.698, 17.59], [1.968, 3.464, 11.373], [8.248, 0.815, 6.239], [3.086, 7.684, 8.254], [8.273, 8.459, 6.219], [10.147, 2.132, 8.342], [3.816, 6.497, 11.358], [4.331, 3.342, 9.55], [3.798, 1.894, 9.059], [0.273, 0.503, 15.298], [3.363, 6.201, 12.883], [9.447, 8.66, 12.284], [9.334, 1.243, 21.974], [5.411, 10.08, 22.675], [8.542, 2.222, 18.812], [4.137, 2.937, 23.872], [5.61, 6.4, 22.362], [1.176, 9.789, 20.286], [9.665, 8.041, 21.5], [4.885, 2.245, 18.313], [1.54, 1.047, 17.685], [9.917, 7.492, 18.146], [10.226, 5.755, 20.34], [3.03, 7.963, 23.619], [7.95, 5.167, 19.369], [1.242, 4.613, 22.179], [5.504, 2.867, 22.332], [7.964, 1.2, 23.51], [0.572, 6.61, 22.162], [4.347, 7.799, 19.251], [4.294, 0.277, 18.489], [10.535, 5.838, 16.925], [2.79, 4.616, 23.482], [3.591, 9.918, 24.067], [9.008, 3.858, 21.685], [7.318, 7.108, 21.311], [0.172, 2.811, 22.439], [3.124, 10.4, 16.859], [6.209, 8.349, 23.164], [7.059, 6.188, 23.86], [3.996, 4.52, 21.837], [6.524, 4.586, 21.955], [5.805, 2.429, 20.034], [8.924, 9.722, 23.473], [1.336, 8.558, 22.709], [1.841, 2.902, 17.002], [9.582, 0.744, 16.394], [8.748, 7.088, 19.799], [7.818, 1.919, 16.511], [8.185, 7.822, 23.034], [9.716, 1.986, 11.002], [9.333, 2.87, 23.992], [3.709, 1.908, 16.461], [1.659, 2.946, 24.044], [1.76, 6.372, 23.923], [1.314, 0.954, 22.504], [6.086, 9.756, 20.547], [2.771, 8.587, 20.245], [7.542, 6.812, 12.013], [8.99, 9.997, 20.002], [10.421, 10.05, 21.911], [4.064, 7.99, 21.961], [7.088, 7.494, 18.458], [7.513, 0.884, 20.001], [6.348, 0.257, 24.25], [9.482, 3.76, 19.703], [0.337, 4.071, 18.207], [2.323, 8.819, 18.071], [4.805, 8.772, 16.841], [5.84, 9.099, 18.697], [3.556, 7.091, 17.4], [1.924, 6.036, 17.738], [8.096, 4.514, 23.358], [10.208, 0.55, 13.78], [6.627, 1.139, 21.946], [2.022, 6.889, 20.642], [1.386, 1.734, 15.206], [6.858, 2.953, 23.84], [9.489, 6.246, 23.37], [4.014, 1.141, 21.996], [4.215, 6.228, 23.881], [6.815, 5.379, 17.811], [2.889, 1.337, 23.643], [8.35, 5.545, 16.576], [6.9, 0.334, 18.138], [3.689, 1.944, 14.091], [0.189, 0.046, 11.625], [3.269, 6.822, 15.316], [5.905, 9.38, 14.962], [7.662, 5.35, 14.386], [0.109, 3.244, 13.839], [6.607, 0.859, 15.433], [0.07, 6.659, 15.113], [1.505, 7.942, 14.137], [8.412, 3.142, 15.043], [0.624, 2.869, 20.446], [3.231, 3.34, 18.509], [4.16, 8.082, 11.238], [3.77, 10.209, 14.872], [2.066, 4.68, 19.911], [1.082, 9.656, 15.745], [5.498, 5.708, 14.456], [4.722, 0.037, 11.341], [10.567, 9.788, 18.263]]}, "notes_on_the_results": {"known_limit": "Where our DFT code holds a lanthanide's 4f shell in the core, it uses pslibrary's PAW files with an added f projector. That projector was set by agreement with VASP, so a repeat in VASP isn't wholly independent. "}, "run_times": ["melt and quench of 2 cells with the learned potential PET-MAD, 64 runs (164 atoms): 2,078 to 4,706 s each on 4 vCPUs (AMD EPYC, Intel Xeon).", "r²SCAN relaxation in our DFT code, 128 runs (164 atoms): 149 to 1,070 s each on 16 vCPUs (AMD EPYC, Intel Xeon).", "HSE06 single point in our DFT code, 4 runs (164 atoms): 526 to 915 s each on 16 vCPUs (AMD EPYC, Intel Xeon)."]}